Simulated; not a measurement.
{"formula": "Hf2Pt3Au", "space_group": "P4mm", "property": "Bader charges", "method": {"name": "r²SCAN, with Bader's analysis of the density", "program": "our DFT code", "known_error": "In our tests on over 100 crystals, our DFT code's and VASP's mean charges of an element differed by 0.01 e in the median, and by about 0.3 e at most, in perchlorates, where our DFT code's match a calculation with all the electrons."}, "notes": ["Sites are numbered by element in the order of the structure's list, and are given only where an element's atoms differ by 0.05 e or more.", "A Bader charge is not an oxidation state: in a salt it's usually smaller, and in an alloy it also counts how the atoms share the space.", "Our own script averages the atoms' charges, and gives any maximum of the density on a bond between two like atoms of a non-metal or metalloid to those atoms.", "Electrons between the atoms, as in an electride, count as an atom's unless the density has a maximum there.", "The values leave out spin–orbit coupling."], "values": {"mean_charges_e": {"Hf": 1.94, "Pt": -1.04, "Au": -0.76}, "charges_of_unlike_sites_e": {"Pt1": -1.04, "Pt2": -1.0, "Pt3": -1.09}, "mean_basin_volumes_Å3": {"Hf": 12.0, "Pt": 20.2, "Au": 19.9}}, "structure": {"cell": {"a": 3.477, "c": 8.649}, "sites": [["Hf", "1a", 0, 0, 0], ["Hf", "1b", 0.5, 0.5, 0.4846], ["Pt", "1a", 0, 0, 0.328], ["Pt", "1a", 0, 0, 0.6499], ["Pt", "1b", 0.5, 0.5, 0.1461], ["Au", "1b", 0.5, 0.5, 0.8225]], "relaxed_in": "r²SCAN", "starting_structure": "a calculated one from the Open Quantum Materials Database"}, "ground_state": {"method": "r²SCAN", "program": "our DFT code", "energy_above_hull_meV_per_atom": 10, "magnetic_order": "none"}, "run_times": {"this_property": ["Our DFT code, r²SCAN single point with Bader charges (6 atoms, 784 k-points): 32 s on 4 vCPUs (AMD EPYC)."]}}